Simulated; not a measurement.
{"formula": "InPS4", "space_group": "C2/m", "property": "large polarons", "method": {"name": "r²SCAN+rVV10, by Fröhlich's model and Feynman's solution of it, from the band masses, the Born charges and the vibrations at Γ, with the response to a field in r²SCAN", "program": "dft", "known_error": "In our tests on six simple semiconductors and halides, the electrons' coupling lay within 20% of the value that follows from measurements in five (listed by Devreese, arXiv:cond-mat/0004497) and was half of it in CuCl (whose measured phonon we took from memory), and holes, edges of d or f bands and compounds of Pb, Bi or Po weren't tested."}, "notes": ["Spin–orbit coupling is left out. Where an edge is made of the levels of In, other than s levels, it can change that carrier's mass severalfold, and the other values change with the mass.", "Masses are in electron masses, at the polar phonons' energy from each band edge, and α is the Fröhlich coupling. The model leaves out short-range forces, which can trap a carrier whatever its α.", "Here k is in the reciprocal vectors of the cell that is given.", "The remaining notes are on the crystal's structure and ground state.", "The gap in r²SCAN+rVV10 is typically 20 to 30% too narrow, by our tests."], "caution": "Some of these results are doubtful; see the notes after them.", "values": {"electron_frohlich_coupling": 1.33, "electron_polaron_binding_meV": 39, "electron_polaron_mass_m_e": 0.78, "hole_frohlich_coupling": null, "hole_polaron_binding_meV": null, "hole_polaron_mass_m_e": null, "mean_longitudinal_polar_phonon_meV": 29}, "structure": {"cell": {"a": 11.18, "b": 8.024, "c": 6.104, "beta": 93.38}, "sites": [["In", "4g", 0, 0.2462, 0], ["P", "4i", 0.2004, 0, 0.829], ["S", "4i", 0.1488, 0, 0.1489], ["S", "4i", 0.3855, 0, 0.7899], ["S", "8j", 0.1366, 0.2129, 0.6838]], "relaxed_in": "r²SCAN+rVV10", "starting_structure": "a calculated one from the Open Quantum Materials Database"}, "ground_state": {"method": "r²SCAN+rVV10", "program": "dft", "energy_above_hull_meV_per_atom": 13, "magnetic_order": "none"}, "notes_on_the_results": {"notes": ["ε∞ is 5.67 and ε₀ is 10.3, and 1/ε∞ − 1/ε₀, as a mean over directions, is 0.0753. The longitudinal polar modes that screen most lie between 14 and 72 meV. One mean stands for them only roughly.", "Electrons, at the zone-boundary point k = (0, 0, 0.5): the conductivity mass is 0.61, and α uses ⟨√m⟩² = 0.62. Summed over the polar modes, α is 1.33, and with a mean phonon of 29 meV the length √(ħ/2mω) is 14.5 Å. The polaron is bound by 39.4 meV, and its mass is 0.78.", "Holes, at a point near k = (0.09, 0.38, −0.1): the conductivity mass is 1.0, and α uses ⟨√m⟩² = 1.3. Summed over the polar modes, α is 1.83, and with a mean phonon of 29 meV the length √(ħ/2mω) is 10.0 Å. The polaron is bound by 54.8 meV, and its mass is 1.7. With the band's anisotropy, the coupling is taken to add to the polaron's mass as α = 2.47 would in a round band. By direction and band, the masses run from about 0.54 to 6.8 or more, so one mass stands for them only roughly. None of these numbers for the holes counts as a value, since in r²SCAN+rVV10 another valley at a point near k = (0.24, 0, 0.06), or a flat stretch of the band, lies within 0.05 eV of their edge, and the model leaves that out.", "The remaining notes are on the crystal's structure and ground state.", "Another structure of this formula, a measured one (COD 2106498) in space group I-4, lies 12 meV per atom below the crystal."]}, "run_times": {"this_property": ["r²SCAN+rVV10 finite-difference Γ-point phonons with their ground state (12 atoms, 50 k-points): 1.8 min on 16 vCPUs (Intel Xeon).", "r²SCAN DFPT permittivity and Born charges with their ground state (12 atoms, 50 k-points, further k-points of its own for the field's response): 15 s on 16 vCPUs (Intel Xeon).", "r²SCAN+rVV10 single point with band energies, 2 runs (12 atoms, 32 k-points): 9 s (bands at 105 k-points) and 33 s (bands at 393 k-points) on 16 vCPUs (Intel Xeon).", "r²SCAN+rVV10 single point with band energies, 3 runs (12 atoms, 32 k-points): from 11 s (bands at 1 k-point) to 16 s (bands at 20 k-points) on 4 vCPUs (AMD EPYC), summing to 39 s.", "Together these used 47 vCPU-minutes."]}}